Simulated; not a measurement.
{"formula": "V3Fe3C", "space_group": "Fd-3m", "property": "relaxed structure and formation energy", "method": {"name": "r²SCAN", "program": "dft", "known_error": "On magnetic metals in our tests, it missed measured formation enthalpies by 0.08 eV per atom and volumes by 2% on average. Its competing phases and elements may have used one too. Put on one zero, their energies agreed within 0.13 meV per atom in nine of ten, but about one magnetic run in fifty ended in another state."}, "notes": ["A learned potential took the relaxation's first steps, and DFT finished it. No distortion of lower symmetry was looked for, except any that an order of spins or orbitals brings, so the crystal may be unstable against one.", "The hull is built from a list of measured and predicted phases of these elements, in the same method. Most of those were relaxed by a learned potential and then loosely by DFT, which in a few left the potential's cell as it was.", "In our tests the cohesive energies of 22 transition metals missed by 0.4 eV per atom on average, and a compound carries its elements' errors in proportion.", "The states at the Fermi level are averaged over about 0.1 eV.", "A label such as Fe1 counts that element's sites, in the structure's order.", "Our list of phases has no other structure of this formula, so none was compared.", "r²SCAN puts the magnetic metals Cr, Fe and Co too low in energy beside many of their compounds, so one that has been made can seem unstable, most of all where that element is among its competing phases. In our tests, the formation energies of CoSb, Co₂P, Zr₂Co, HfCo₂, FeGe, FeSi and Cr₃Si lay about 0.1 to 0.2 eV per atom above measured ones, but those of Pt's alloys with Cr or Fe (CrPt₃, FePt, FePt₃ and Fe₃Pt) lay about as far below.", "r²SCAN can give a metal moments that are too large, or that the real one lacks, and can choose the wrong order."], "values": {"formation_energy_eV_per_atom": -0.213, "energy_above_hull_meV_per_atom": 98, "cohesive_energy_eV_per_atom": 5.3, "band_gap_eV": 0.0, "states_at_fermi_level_per_eV_per_atom": 0.72, "unenhanced_sommerfeld_coefficient_mJ_per_K2_per_mol_of_atoms": 1.71, "density_g_per_cm3": 6.9, "volume_Å3_per_atom": 11.43, "magnetic_order": "ferrimagnetic", "kind_of_order_is_decided_in_this_method": true, "net_moment_μB_per_formula_unit": 4.63, "dimensions_of_bonding": 3, "is_polar": false, "nearest_neighbours_Å": {"V–C": 2.04, "Fe–Fe": 2.36}, "neighbours": {"V": "2 C at 2.04 Å (140° apart), 6 Fe (2 at 2.55 and 4 at 2.78 Å) and 8 V (4 at 2.87 and 4 at 2.91 Å)", "Fe1": "6 Fe at 2.36 Å and 6 V at 2.78 Å [icosahedron]", "Fe2": "6 Fe (3 at 2.36 and 3 at 2.60 Å) and 6 V (3 at 2.55 and 3 at 2.78 Å) [icosahedron]", "C": "6 V at 2.04 Å [CV₆ octahedron]"}, "lowest_mixture_of_other_formulas": [{"formula": "VFe3", "space_group": "Immm", "share_of_atoms": 0.571, "formation_energy_eV_per_atom": -0.115, "structure_is_from": "our own calculations"}, {"formula": "V2C", "space_group": "Pnma", "share_of_atoms": 0.429, "formation_energy_eV_per_atom": -0.572, "structure_is_by_analogy": true}], "energy_above_that_mixture_meV_per_atom": 98}, "structure": {"origin_choice": 2, "cell": {"a": 10.857}, "sites": [["V", "48f", 0.4357, 0.125, 0.125], ["Fe", "16c", 0, 0, 0], ["Fe", "32e", 0.2098, 0.2098, 0.2098], ["C", "16d", 0.5, 0.5, 0.5]], "relaxed_in": "r²SCAN", "before_relaxation": {"source": "a calculated one from the Materials Project", "space_group": "Fd-3m", "origin_choice": 2, "cell": {"a": 10.72}, "sites": [["V", "48f", 0.4308, 0.125, 0.125], ["Fe", "16c", 0, 0, 0], ["Fe", "32e", 0.2048, 0.2048, 0.2048], ["C", "16d", 0.5, 0.5, 0.5]]}}, "notes_on_the_results": {"notes": ["The formation energy is relative to bcc V, ferromagnetic bcc Fe and graphite.", "The V₂C in the mixture lies 9 meV per atom below a measured form, which is in space group Pbcn (COD 1533881).", "The relaxed crystal is itself among the listed phases, one from the Materials Project, and the Materials Project or the COD lists a sample in its space group."]}, "run_times": {"relaxation_and_ground_state": ["The learned potential PET-OMat, first guess at the structure, which DFT may not use (28 atoms): 10 s on 4 vCPUs (Intel Xeon).", "r²SCAN single point (28 atoms, 3×3×3 k-mesh, spin-polarised): 47 s on 4 vCPUs (AMD EPYC).", "r²SCAN single point, 5 runs (28 atoms, 5×5×5 k-mesh, spin-polarised, light settings): 26 s to 3.0 min each on 16 vCPUs (AMD EPYC), summing to 7.1 min.", "r²SCAN relaxation, 4 runs (28 atoms, 5×5×5 k-mesh, spin-polarised): from 22 s to 83 s (both of those: 6 steps) on 16 vCPUs (AMD EPYC), summing to 3.5 min.", "r²SCAN single point (28 atoms, 5×5×5 k-mesh, light settings): 14 s on 4 vCPUs (AMD EPYC).", "r²SCAN single point, 14 runs (spin-polarised): from 9 s (28 atoms, 5×5×5 k-mesh, light settings) to 2.4 min (28 atoms, 7×7×7 k-mesh) on 16 vCPUs (AMD EPYC), summing to 10 min.", "r²SCAN single point with band energies (28 atoms, 7×7×7 k-mesh, bands at 47 k-points, spin-polarised): 31 s on 16 vCPUs (AMD EPYC).", "Together these used 5.7 vCPU-hours."]}}